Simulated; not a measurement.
{"formula": "Ba2Pd3Ga", "space_group": "Cmcm", "property": "relaxed structure and formation energy", "method": {"name": "r²SCAN", "program": "dft", "known_error": "On alloys and other crystals with few anions or none in our tests, it missed measured formation enthalpies by 0.05 eV per atom and volumes by 1.5% on average. Its competing phases and elements may have used any of our builds. Put on one zero, their energies agreed within 0.13 meV per atom in nine of ten, but about one magnetic run in fifty ended in another state."}, "notes": ["A learned potential took the relaxation's first steps, and DFT finished it. No distortion of lower symmetry was looked for, except any that an order of spins or orbitals brings, so the crystal may be unstable against one.", "The hull is built from a list of measured and predicted phases of these elements, in the same method. Most of those were relaxed by a learned potential and then loosely by DFT, which in a few left the potential's cell as it was.", "In our tests the cohesive energies of 22 transition metals missed by 0.4 eV per atom on average, and a compound carries its elements' errors in proportion.", "The states at the Fermi level are averaged over about 0.1 eV.", "A label such as Pd1 counts that element's sites, in the structure's order.", "The formation energy is relative to bcc Ba, fcc Pd (ferromagnetic in r²SCAN, unlike the real metal; the moments lower that metal by about 10 meV per Pd atom) and α-Ga.", "Our list of phases has no other structure of this formula, so none was compared."], "values": {"formation_energy_eV_per_atom": -0.602, "energy_above_hull_meV_per_atom": 83, "cohesive_energy_eV_per_atom": 3.8, "band_gap_eV": 0.0, "states_at_fermi_level_per_eV_per_atom": 0.36, "unenhanced_sommerfeld_coefficient_mJ_per_K2_per_mol_of_atoms": 0.84, "density_g_per_cm3": 6.99, "volume_Å3_per_atom": 26.28, "magnetic_order": "none", "dimensions_of_bonding": 3, "is_polar": false, "nearest_neighbours_Å": {"Pd–Ga": 2.48, "Ba–Pd": 3.11}, "neighbours": {"Ba": "7 Pd at 3.11 to 3.53 Å, 2 Ga at 3.70 Å and 3 Ba (1 at 3.93 and 2 at 3.95 Å)", "Pd1": "1 Ga at 2.48 Å, 2 Pd at 3.10 Å and 6 Ba (2 at 3.11 and 4 at 3.44 Å)", "Pd2": "2 Ga at 2.53 Å, 2 Pd at 2.68 Å and 4 Ba (2 at 3.14 and 2 at 3.53 Å)", "Ga": "5 Pd (1 at 2.48 and 4 at 2.53 Å), 2 Ga at 3.61 Å and 4 Ba at 3.70 Å"}, "lowest_mixture_of_other_formulas": [{"formula": "BaPd2Ga", "space_group": "Pmmn", "share_of_atoms": 0.667, "formation_energy_eV_per_atom": -0.732, "structure_is_from": "Alexandria"}, {"formula": "BaPd", "space_group": "P6_3/mmc", "share_of_atoms": 0.333, "formation_energy_eV_per_atom": -0.589, "structure_is_from": "the Materials Project"}], "energy_above_that_mixture_meV_per_atom": 83}, "structure": {"cell": {"a": 13.146, "b": 8.936, "c": 5.368}, "sites": [["Ba", "8g", 0.1496, 0.1832, 0.25], ["Pd", "4c", 0, 0.913, 0.25], ["Pd", "8e", 0.365, 0, 0], ["Ga", "4c", 0, 0.6354, 0.25]], "relaxed_in": "r²SCAN", "before_relaxation": {"source": "a calculated one from the Alexandria database", "space_group": "Cmcm", "cell": {"a": 13.22, "b": 9.069, "c": 5.425}, "sites": [["Ba", "8g", 0.1499, 0.181, 0.25], ["Pd", "4c", 0, 0.9078, 0.25], ["Pd", "8e", 0.3623, 0, 0], ["Ga", "4c", 0, 0.631, 0.25]]}}, "notes_on_the_results": {"notes": ["No lower state came from starting with parallel spins."]}, "run_times": {"relaxation_and_ground_state": ["The learned potential PET-MAD, first guess at the structure, which DFT may not use (12 atoms): 44 s on 4 vCPUs (AMD EPYC).", "r²SCAN single point, 4 runs (12 atoms): from 22 s (120 k-points, light settings) to 33 s (120 k-points, spin-polarised, light settings) on 4 vCPUs (Intel Xeon), summing to 1.7 min.", "r²SCAN single point (12 atoms, 288 k-points): 11 s on 16 vCPUs (AMD EPYC).", "r²SCAN relaxation (12 atoms, 120 k-points, 5 steps): 13 s on 16 vCPUs (AMD EPYC).", "r²SCAN single point with band energies (12 atoms, 150 k-points, bands at 140 k-points): 14 s on 16 vCPUs (AMD EPYC).", "Together these used 20 vCPU-minutes."]}}